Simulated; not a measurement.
{"material": "amorphous Si₅₉Al₃₀Zr₁₁ oxide", "nominal_atomic_percent": {"Al": 10.53, "O": 64.91, "Si": 20.7, "Zr": 3.86}, "how_its_cells_were_made": "The learned potential PET-MAD-S 1.6 cooled 6 melts of about 99 atoms (starting temperature 3700 to 4400 K) at 80 to 98 K/ps, with its pressure corrected to DFT's, to 45% of their starting temperature, and then to 300 K in a few ps. VASP, in r²SCAN+rVV10 without spin, then relaxed each glass's atoms and volume at 0 K. Springs kept the hot anions from pairing. So fast a quench leaves more disorder than a real glass has, and the composition may really crystallise or unmix.", "cell": "Number 3 of 6. One cell's values scatter about the glass's.", "atoms_in_the_cell": {"Al": 10, "O": 63, "Si": 20, "Zr": 4}, "structure": {"method": "A learned potential's quench, last relaxed in r²SCAN+rVV10 by our DFT code.", "cubic_cell_side_angstrom": 11.166, "positions_angstrom": {"Al": [[6.7, 6.02, 0.03], [5.77, 10.72, 6.0], [1.26, 1.8, 5.93], [7.67, 4.51, 8.39], [6.34, 3.94, 6.05], [3.13, 4.51, 5.88], [9.35, 7.71, 2.33], [5.83, 6.41, 8.43], [6.9, 3.27, 3.47], [6.44, 0.56, 8.95]], "O": [[11.15, 10.0, 5.52], [8.57, 6.11, 3.03], [5.29, 2.97, 2.81], [7.1, 2.29, 4.88], [3.06, 9.09, 10.32], [3.53, 0.57, 10.81], [2.43, 7.0, 2.81], [1.83, 9.6, 7.42], [2.05, 0.28, 5.48], [7.03, 4.73, 4.54], [3.51, 4.67, 2.12], [8.51, 9.18, 9.71], [10.57, 1.75, 10.1], [9.01, 11.11, 4.57], [6.75, 7.28, 4.71], [10.83, 7.08, 1.75], [4.47, 8.08, 3.89], [5.11, 1.69, 9.11], [5.22, 9.08, 6.24], [1.5, 5.45, 0.83], [9.15, 5.61, 8.29], [9.11, 8.61, 3.77], [1.15, 10.8, 10.18], [7.56, 3.2, 7.17], [8.94, 6.31, 5.69], [9.54, 1.57, 7.78], [7.02, 7.75, 8.3], [0.29, 11.14, 3.17], [2.68, 1.3, 2.88], [10.56, 5.74, 10.53], [2.69, 4.43, 7.54], [2.18, 8.7, 4.92], [0.39, 4.18, 8.75], [1.89, 7.03, 9.49], [10.74, 1.53, 5.29], [7.84, 1.25, 9.72], [9.01, 3.61, 9.48], [2.68, 2.87, 9.67], [4.68, 3.67, 5.54], [4.78, 0.64, 5.16], [8.09, 3.48, 2.3], [10.86, 8.58, 10.53], [6.08, 10.08, 9.42], [6.88, 0.39, 7.1], [8.7, 8.67, 1.09], [2.26, 3.05, 5.13], [1.33, 2.1, 7.59], [3.09, 6.13, 5.2], [6.4, 5.36, 7.14], [8.42, 9.2, 6.27], [6.46, 7.72, 10.82], [0.78, 1.27, 1.03], [8.29, 5.68, 0.6], [6.59, 5.25, 9.6], [4.54, 2.9, 0.28], [5.85, 5.05, 1.2], [10.36, 4.54, 1.68], [6.7, 9.84, 4.44], [2.18, 10.31, 1.41], [3.64, 6.8, 0.42], [9.92, 10.8, 0.23], [10.71, 7.95, 7.76], [4.41, 7.1, 9.02]], "Si": [[9.5, 9.27, 11.02], [9.19, 1.95, 9.3], [3.32, 7.44, 10.12], [1.52, 0.43, 2.2], [7.87, 6.14, 4.54], [10.7, 0.06, 4.58], [11.11, 5.77, 0.89], [0.0, 0.56, 10.97], [8.35, 9.58, 4.73], [3.97, 2.03, 10.19], [2.58, 10.48, 11.0], [4.79, 3.9, 1.5], [2.99, 7.44, 4.28], [10.21, 4.82, 9.29], [6.92, 8.74, 9.66], [2.78, 6.03, 1.58], [5.7, 8.47, 4.83], [1.61, 9.9, 5.87], [8.78, 4.83, 1.84], [1.81, 3.4, 8.39]], "Zr": [[8.92, 7.54, 7.3], [8.4, 1.51, 6.22], [0.92, 8.65, 8.97], [3.88, 2.05, 4.27]]}}, "density": {"method": "The volume that VASP's r²SCAN+rVV10 gave after the learned potential's quench.", "known_error": "It was 4% from the measured density (root mean square) in 45 oxide glasses and dense films.", "g_per_cm3": 2.63}, "thermal_conductivity": {"method": "Calculated by the harmonic theory of Allen and Feldman, in r²SCAN+rVV10 without spin, by our plane-wave PAW DFT code. That relaxed the cell's atoms again at its volume, to 0.003 eV/Å, and found its force constants by perturbation theory, at 500 eV and Γ. They were interpolated to 4×4×4 wavevectors, with the long-ranged forces of the Born charges. A mode's diffusivity sums its couplings to the others by the heat flux, and we gave that sum's delta function a Gaussian's standard deviation of 1.5 meV, which is four spacings of the lower half of the modes. The modes have Bose–Einstein statistics, and the structure is frozen at every temperature. Anharmonicity, the long free paths of sound waves, any electrons' heat and a film's interfaces are left out.", "known_error": "It usually reads low, and it failed its check on films. For about 55 bulk oxide glasses at room temperature, it gave a median 0.8 of the measured value, and 0.65 to 1.1 for eight in ten. About a quarter of those were measured as diffusivities, which we multiplied by our own heat capacities. For 19 oxide and nitride films the median was 0.8 too, but that range was 0.5 to 1.6, and it predicted the changes between one laboratory's films no better than assuming none. In–Zn and In–Ga–Zn oxides read 0.45 to 0.75, and no oxide of Hf or Zr could be checked. Other temperatures are nearly unchecked, and the cold values can be much lower still, as Si₃N₄'s was at 100 K.", "at_300_k_w_per_m_k": 0.801, "along_x_y_and_z_at_300_k_w_per_m_k": [0.85, 0.767, 0.787], "by_temperature_w_per_m_k": {"100 K": 0.395, "150 K": 0.552, "200 K": 0.662, "250 K": 0.741, "300 K": 0.801, "400 K": 0.884, "500 K": 0.935, "600 K": 0.968}}, "dielectric_response": {"method": "Perturbation theory in r²SCAN+rVV10 by our DFT code, on a shifted 2×2×2 mesh, with the ions' part from the harmonic modes at Γ. One soft mode can dominate that part in a cell.", "known_error": "These weren't themselves checked against measurements. In 356 oxide cells both constants were a median 2% above those of a method in VASP, whose static constant erred by about 25% against measured oxides. That one was 1.6 to 1.8 times too high for five of nine films with much La or Zr, and only 0.4 to 0.6 of the four highest measured constants, those of Nb₂O₅, SrTa₂O₆, LaLuO₃ and a bismuth borate.", "electronic_dielectric_constant": 2.44, "static_dielectric_constant": 5.65, "mean_born_charges_e": {"Al": 2.67, "O": -1.73, "Si": 3.25, "Zr": 4.36}}, "run_times": ["r²SCAN+rVV10 relaxation, perturbation theory with a field and Allen–Feldman sums in our DFT code (97 atoms): 443 s on 16 vCPUs (AMD EPYC)."]}